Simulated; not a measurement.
{"formula": "YbIrSn", "space_group": "P-62m", "property": "electric field gradients and quadrupole couplings", "method": {"name": "r²SCAN", "program": "dft", "known_error": "These runs use's own PAW data, which differ from the ground state's."}, "notes": ["The gradients are for atoms at rest. Vzz is the tensor's principal value of largest size. A coupling is the size of eQVzz/h, for the isotope's tabulated quadrupole moment Q (Stone, IAEA, INDC(NDS)-0833, 2021). A site's number counts its element's sites in the structure's order.", "Spin–orbit coupling is left out, which can move the gradients at and beside Yb, Ir and Sn. In our tests it moved some heavy elements' by next to nothing, and Bi's in Bi₂Se₃ by over half.", "The remaining notes are on the crystal's structure and ground state.", "A real form can lie above another if it is made at high pressure or temperature. DFT can also misrank two forms, as r²SCAN puts rutile above anatase, and hcp Co above bcc.", "r²SCAN binds trivalent Yb too weakly, by about 0.6 eV for each Yb atom beyond its usual error, and divalent YbCl₂ by 0.4, in our tests against measurement. It also puts Yb's filled 4f levels too high, which narrows the gap of a compound of divalent Yb or closes it."], "caution": "Some of these results are doubtful; see the notes after them.", "values": {"sites": {"Yb": {"Vzz_1e21_V_per_m2": null}, "Ir1": {"Vzz_1e21_V_per_m2": 7.7, "asymmetry": 0.0, "Vzz_axis": "along c", "isotope": "191Ir", "quadrupole_coupling_size_MHz": 152, "highest_NQR_line_MHz": 76.0}, "Ir2": {"Vzz_1e21_V_per_m2": 27.9, "asymmetry": 0.0, "Vzz_axis": "along c", "isotope": "191Ir", "quadrupole_coupling_size_MHz": 551, "highest_NQR_line_MHz": 275}, "Sn": {"Vzz_1e21_V_per_m2": -1.55, "asymmetry": 0.64}}}, "structure": {"cell": {"a": 7.309, "c": 4.052}, "sites": [["Yb", "3f", 0.4082, 0, 0], ["Ir", "1a", 0, 0, 0], ["Ir", "2d", "1/3", "2/3", 0.5], ["Sn", "3g", 0.7418, 0, 0.5]], "relaxed_in": "r²SCAN", "starting_structure": "a calculated one from the Materials Project"}, "ground_state": {"method": "r²SCAN", "program": "dft", "energy_above_hull_meV_per_atom": 7, "magnetic_order": "none"}, "notes_on_the_results": {"notes": ["In 10²¹ V/m², Vzz comes out as −3.8 (asymmetry 0.43) at Yb. That isn't given as a value, since the f shell may be partly filled, and this calculation can't be relied on for which of its orbitals are filled.", "By Löwdin's projections in the DFT code, Ir1's d orbitals hold 8.18 electrons, and dxy + dx²−y² − (dxz + dyz)/2 − dz² is +0.14, with z along the axis of Vzz; Ir2's d orbitals hold 8.23 electrons, and dxy + dx²−y² − (dxz + dyz)/2 − dz² is −0.11, with z along the axis of Vzz. These counts move charge from anions to cations, so they compare only between sites with like neighbours, and to about 0.03 electron. A positive imbalance makes Vzz more positive, but uneven p orbitals, which aren't counted, often outweigh it.", "The gradient at Ir1 and Ir2 is less sure than the known error says.", "At Sn, a coarser mesh of k-points may change the gradient by up to a quarter, or by 0.04 × 10²¹ V/m² where it is small.", "The remaining notes are on the crystal's structure and ground state.", "The crystal lies 7 meV per atom above another structure of this formula, one built by analogy with a form of YIrSn, in space group Pnma."]}, "run_times": {"this_property": ["r²SCAN single point with electric field gradients (9 atoms, 2,420 k-points): 3.5 min on 4 vCPUs (Intel Xeon).", "r²SCAN single point with electric field gradients on a coarser k-mesh as a check (9 atoms, 1,296 k-points): 2.6 min on 4 vCPUs (Intel Xeon).", "r²SCAN single point (9 atoms, 588 k-points): 58 s on 4 vCPUs (AMD EPYC).", "Together these used 28 vCPU-minutes."]}}